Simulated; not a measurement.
{"formula": "C21H44LiN3Si2", "space_group": "P1", "property": "refractive index and optical absorption", "method": {"name": "r²SCAN+rVV10 by independent particles, moved to HSE06's gap, without excitons, local fields, phonons or spin–orbit coupling", "program": "dft", "known_error": "In our tests on three crystals of molecules or rare-gas atoms the refractive index was 6 to 9% too high, partly because their relaxed cells are denser than the measured ones."}, "notes": ["The onsets rest on HSE06's gap, which is too narrow in such crystals, and leave out excitons, which lower a real edge and so take back much of that error, or reverse it. In our two tests, that gap lay 0.3 and 0.4 eV above the measured edge of absorption.", "The remaining notes are on the crystal's structure and ground state.", "In a crystal of molecules, the gap in r²SCAN+rVV10 was typically 35 to 45% narrower than by G₀W₀ in our tests."], "values": {"refractive_index_at_long_wavelengths": 1.6, "electronic_permittivity": 2.55, "refractive_index_at_589_nm": 1.61, "refractive_index_at_589_nm_by_polarisation": {"at 53° from a": 1.61, "at 11° from c": 1.61, "at 35° from b": 1.62}, "birefringence_at_long_wavelengths": 0.01, "birefringence_at_589_nm": 0.01, "abbe_number": 55, "onset_of_direct_absorption_at_1_per_μm_eV": 4.83, "onset_above_band_gap_eV": 0.07, "onset_of_direct_absorption_at_10_per_μm_eV": 7.36, "direct_absorption_at_589_nm_per_μm": 0, "efficiency_of_an_ideal_solar_cell_0.5_μm_thick_by_direct_absorption_percent": 0.0}, "structure": {"cell": {"a": 7.536, "b": 8.944, "c": 10.313, "alpha": 111.68, "beta": 106.43, "gamma": 97.82}, "sites": [["Li", "1a", -0.0009, 0.005, -0.0017], ["Si", "1a", 0.0099, 0.2351, 0.2902], ["Si", "1a", 0.1956, 0.9578, 0.2863], ["C", "1a", 0.0176, 0.787, 0.2864], ["C", "1a", 0.105, 0.3203, 0.8451], ["C", "1a", 0.1517, 0.8293, 0.7887], ["C", "1a", 0.2066, 0.4332, 0.425], ["C", "1a", 0.2563, 0.2974, 0.9652], ["C", "1a", 0.2898, 0.1256, 0.903], ["C", "1a", 0.3424, 0.8434, 0.1833], ["C", "1a", 0.363, 0.0802, 0.488], ["C", "1a", 0.4993, 0.6263, 0.8648], ["C", "1a", 0.598, 0.486, 0.8327], ["C", "1a", 0.6465, 0.7953, 0.9332], ["C", "1a", 0.6629, 0.8413, 0.716], ["C", "1a", 0.708, 0.5011, 0.7331], ["C", "1a", 0.7894, 0.8587, 0.6267], ["C", "1a", 0.8477, 0.6969, 0.5697], ["C", "1a", 0.8499, 0.2923, 0.1476], ["C", "1a", 0.8543, 0.6717, 0.806], ["C", "1a", 0.8629, 0.1954, 0.4011], ["C", "1a", 0.9245, 0.1745, 0.7704], ["C", "1a", 0.9705, 0.0075, 0.7118], ["C", "1a", 0.9711, 0.683, 0.708], ["N", "1a", 0.0924, 0.0739, 0.2073], ["N", "1a", 0.1099, 0.9924, 0.837], ["N", "1a", 0.7657, 0.8129, 0.8454], ["H", "1a", 0.0185, 0.5686, 0.6753], ["H", "1a", 0.0394, 0.0055, 0.6296], ["H", "1a", 0.0709, 0.4389, 0.894], ["H", "1a", 0.0909, 0.7201, 0.3451], ["H", "1a", 0.1502, 0.5388, 0.4728], ["H", "1a", 0.1626, 0.3267, 0.7601], ["H", "1a", 0.2098, 0.3114, 0.0596], ["H", "1a", 0.2325, 0.8192, 0.7128], ["H", "1a", 0.2453, 0.8232, 0.8882], ["H", "1a", 0.2495, 0.7409, 0.0755], ["H", "1a", 0.2985, 0.4687, 0.3699], ["H", "1a", 0.2973, 0.4132, 0.5172], ["H", "1a", 0.2893, 0.1504, 0.557], ["H", "1a", 0.3558, 0.1145, 0.8179], ["H", "1a", 0.3925, 0.3927, 0.0099], ["H", "1a", 0.3887, 0.1067, 0.9926], ["H", "1a", 0.3892, 0.6078, 0.7605], ["H", "1a", 0.4175, -0.0027, 0.5359], ["H", "1a", 0.4298, 0.7876, 0.2469], ["H", "1a", 0.4393, 0.926, 0.1617], ["H", "1a", 0.4266, 0.6255, 0.9425], ["H", "1a", 0.4864, 0.1697, 0.4982], ["H", "1a", 0.4939, 0.3636, 0.7791], ["H", "1a", 0.5321, 0.7392, 0.6384], ["H", "1a", 0.5765, 0.8967, 0.9504], ["H", "1a", 0.6064, 0.4821, 0.6253], ["H", "1a", 0.6158, 0.9542, 0.7591], ["H", "1a", 0.6976, 0.4955, 0.9382], ["H", "1a", 0.7027, 0.8784, 0.5324], ["H", "1a", 0.7208, 0.5901, 0.502], ["H", "1a", 0.7446, 0.8179, 0.0438], ["H", "1a", 0.7387, 0.184, 0.0543], ["H", "1a", 0.7416, 0.0839, 0.3324], ["H", "1a", 0.7838, 0.4047, 0.7093], ["H", "1a", 0.7757, 0.3797, 0.2007], ["H", "1a", 0.8054, 0.3005, 0.4482], ["H", "1a", 0.82, 0.1821, 0.6765], ["H", "1a", 0.8545, 0.1793, 0.8511], ["H", "1a", 0.9301, 0.7004, 0.4985], ["H", "1a", 0.9317, 0.3549, 0.101], ["H", "1a", 0.9193, 0.8374, 0.3402], ["H", "1a", 0.9533, 0.6847, 0.9135], ["H", "1a", 0.9295, 0.6941, 0.1726], ["H", "1a", 0.9512, 0.1751, 0.4942]], "relaxed_in": "r²SCAN+rVV10", "starting_structure": "a measured one from the Crystallography Open Database"}, "ground_state": {"method": "r²SCAN+rVV10", "program": "dft", "energy_above_hull_meV_per_atom": 118, "magnetic_order": "none"}, "notes_on_the_results": {"notes": ["Every transition is moved up by 0.89 eV, which makes the least direct gap 4.78 eV, as in HSE06. The band gap in HSE06 is 4.76 eV, and without phonons nothing is absorbed between the two.", "The transition across r²SCAN+rVV10's least direct gap, at Γ, is weak: its Kane energy 2|p|²/m is 0.22 eV, as a mean over polarisations. No transition at that point up to 3.0 eV higher has a mean Kane energy of 1 eV.", "Some polarisation reaches 1 per μm at 4.79 eV, and at 5.61 eV all of them do, a spread of 0.83 eV. The first polarisation lies at 34° from a and the last at 20° from b, 82° apart. In between, the strongest absorption falls back to 0.35 per μm, at 5.51 eV.", "The remaining notes are on the crystal's structure and ground state.", "Its volume ends 5% smaller than in the measured structure from which it began. The calculation leaves out thermal and zero-point expansion."]}, "run_times": {"this_property": ["HSE06 single point with band energies (71 atoms, 12 k-points, bands at 6 k-points): 43 s on 16 vCPUs (AMD EPYC).", "r²SCAN+rVV10 single point with independent-particle optics (71 atoms, 36 k-points, 233 bands, k·p interpolation between the k-points): 69 s on 16 vCPUs (AMD EPYC).", "r²SCAN+rVV10 single point with independent-particle optics (71 atoms, 36 k-points, 1 k-point for the optics, 102 empty bands): 54 s on 16 vCPUs (AMD EPYC).", "Together these used 44 vCPU-minutes."]}}